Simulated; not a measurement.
{"capacitor": "A film of polar (Pca2₁) HfO₂ (001), 10 cation planes thick, at the polar bulk's lattice, between Ti-ended TiN(111) electrodes", "model": "It's a periodic stack at 0 K, which starts as one domain with abrupt, coherent interfaces, though the search may move their outermost anions. One slab of the electrode joins the film's top to the next image's bottom, which shorts the capacitor. The cell's area is 78.5 Å², each plane has 6 of the film's cations, and the electrodes are strained onto it. Unless a change is named, the film starts stoichiometric, with each face ending in half of a plane of O, one for each outermost cation. Polarisation is counted from the cubic fluorite's, with every O kept between its two planes of cations.", "method": "Plane-wave PAW DFT in VASP 6.6.1 at 520 eV, with 2 irreducible k-points, Gaussian smearing of 0.15 eV and no spin. For each face the learned potential PET-MAD proposed structures, from a basin-hopping search of the registry and the outermost atoms' places, at one orientation of the electrode. Where it found several low ones, they were ranked by three DFT steps each, in a film of 6 cation planes whose middle was held as in the bulk. The whole stack's atoms and its third cell vector were then relaxed in r²SCAN+rVV10, with PET-MAD proposing the steps. Every other method is a single point on that structure. A barrier is the distance from the Fermi level to the film's band edge, extrapolated to its outermost cations along the straight line of the electrostatic potential at its middle's atoms, whose slope is the field. In a polar (001) fluorite that line is fitted with a tail from each face, which falls to 31% a plane, so its field is the one that the middle would have without the faces' distortions. r²SCAN+rVV10's edges are those of a crystal that repeats the film's middle, on a Γ-centred mesh and without spin–orbit coupling. Each other method's edges are those, moved by its difference from r²SCAN+rVV10 in the bulk. r²SCAN+rVV10, PBEsol, LDA and RPBE, whose gaps are too small, are each self-consistent in the whole stack, as is TASK, whose gap is wider. The values with HSE06's edges keep r²SCAN+rVV10's potential and Fermi level in the stack. The polarisation is the Berry phase of the crystal that repeats the middle, and the displacement field adds the electrons' response to the film's field, by PBEsol's optical permittivity. A layer's offset is null where it lacks a fifth or more of the bulk's anions. A contact is a pair within 1.2 times the sum of its covalent radii, and isn't a bond where anions lie between two metals.", "known_errors": "These ideal interfaces miss our marks against measured ones, which are rough, oxidised and full of defects. Our 52 barriers with HSE06's edges are a mean of 0.6 eV (28%) off, counting three that we couldn't calculate as wholly wrong, and their changes between electrodes 0.47 eV (94%), with 71% of signs right. In GaN the Fermi level always came out too near the valence band, by up to 1.2 eV. In our own tests, HSE06 in the whole stack differed from its edges alone by a mean of 0.15 eV, and by up to 0.7 (25%). An electrode twice as thick moved two stacks' barriers by up to 0.07 eV (3%), and Quantum ESPRESSO matched VASP's PBEsol barriers to a mean of 0.01 eV (under 1%). The barriers' changes on switching also miss our mark. Eight are a mean of 0.7 eV (130%) from measured ones, which is worse than guessing no change. SrRuO₃'s screening length on BaTiO₃ is 2.1 and 3.4 times two measured ones. An electrode twice as thick moved two stacks' changes by 0.05 eV (14 and 10%). Faces of nearly the same energy can have very different barriers, and the search can miss a lower one. Between HfO₂, Hf₀.₅Zr₀.₅O₂ and ZrO₂ on one electrode, beyond the usual shift between those films, 30% of the barriers differed by over 0.25 eV (14% of their mean), and the worst by 2.5 eV, which can reverse the change on switching. So such a difference may come from the face that was found, and not from the film or electrode.", "numerical_checks": "The relaxation took 11 DFT points, and left a largest force of 0.018 eV/Å. With the faces' tails fitted, r²SCAN+rVV10's voltage across the film, as the top's barrier less the bottom's, is 0.07 V, where a plain line gives 0.01. A single point with spin ended with moments of up to 0.29 µB, on Ti, and an energy 0.061 eV a cell lower. A finer k-mesh moves PBEsol's barriers by up to 0.010 eV (0.2% of its gap), and the voltage across the film from 0.090 to 0.081 V (by 10%). Spin moves r²SCAN+rVV10's barriers by up to 0.038 eV (0.8% of its gap), and the voltage across the film from 0.074 to 0.093 V (by 25%).", "the_film's_bulk": {"lattice": "stress-free", "atoms_in_its_cell": 12, "that_cell's_r²SCAN+rVV10_edges_A": [5.221, 5.012, 5.035], "angles_deg": [90.0, 90.0, 90.0], "gaps_eV": {"r²SCAN+rVV10": 4.95, "PBEsol": 4.36, "LDA": 4.28, "RPBE": 4.54, "TASK": 5.82, "HSE06": 6.12}, "the_polar_phase's_r²SCAN+rVV10_polarisation_across_the_film_uC_per_cm2": 54.8, "its_PBEsol_optical_permittivity": 5.0}, "the_electrodes": {"crystal": "rock-salt TiN", "face": "Ti-ended TiN(111)", "r²SCAN+rVV10_bulk_a_b_c_A": [4.222, 4.222, 4.222], "principal_strains_to_fit_the_film_percent": [1.0, 0.7], "atomic_planes": 7, "atoms_in_its_first_plane": {"Ti": 10}}, "on_switching": {"about": "The downward state is the upward one inverted. Each polarity has its own lowest interfaces, so these include any change in their bonding or registry, which a real electrode may not follow. The effective screening length is ε₀ times the barrier's change over the displacement field's, and is negative where that bonding outweighs the imperfect screening.", "either_electrode": {"electron_barrier_with_the_polarisation_pointing_away_less_towards_it_eV": {"r²SCAN+rVV10": -0.07, "PBEsol": -0.09, "LDA": -0.09, "RPBE": -0.09, "TASK": -0.07, "the_methods_agree_in_sign": "yes", "PBEsol_on_a_finer_k-mesh": -0.08, "r²SCAN+rVV10_with_spin": -0.09}, "r²SCAN+rVV10_effective_screening_length_A": -0.006}}, "polarised_upwards": {"outcome": "It stays polar, with 101% of the bulk's polarisation across its middle.", "between_the_outermost_cation_planes_A": 22.56, "barriers_at_the_bottom_and_top_eV": {"HSE06's edges on r²SCAN+rVV10's line-up": {"for_electrons": [1.61, 1.68], "for_holes": [4.53, 4.46]}, "r²SCAN+rVV10": {"for_electrons": [1.18, 1.26], "for_holes": [3.78, 3.71]}, "PBEsol": {"for_electrons": [0.99, 1.08], "for_holes": [3.39, 3.3]}, "LDA": {"for_electrons": [0.93, 1.02], "for_holes": [3.37, 3.28]}, "RPBE": {"for_electrons": [1.09, 1.18], "for_holes": [3.47, 3.38]}, "TASK": {"for_electrons": [1.55, 1.62], "for_holes": [4.28, 4.22]}, "PBEsol_on_a_finer_k-mesh": {"for_electrons": [1.0, 1.09], "for_holes": [3.38, 3.3]}, "r²SCAN+rVV10_with_spin": {"for_electrons": [1.14, 1.24], "for_holes": [3.82, 3.73]}}, "upward_field_in_the_film_MV_per_cm": {"r²SCAN+rVV10": 0.3, "PBEsol": 0.4, "LDA": 0.4, "RPBE": 0.4, "TASK": 0.3}, "r²SCAN+rVV10_in_the_middle": {"upward_polarisation_of_its_structure_at_no_field_uC_per_cm2": 55.3, "upward_displacement_field_uC_per_cm2": 55.4, "strain_across_the_film_percent": -0.1}, "r²SCAN+rVV10_cation_planes_from_the_bottom": {"height_A": [0.0, 2.48, 5.0, 7.52, 10.04, 12.55, 15.07, 17.58, 20.1, 22.56], "cations'_offset_above_their_layer's_anions_A": [null, 0.28, 0.29, 0.29, 0.29, 0.29, 0.29, 0.29, 0.29, null], "that_offset_in_the_bulk_A": [0.29, 0.29, 0.29, 0.29, 0.29, 0.29, 0.29, 0.29, 0.29, 0.29], "states_at_the_Fermi_level_per_eV_and_cation": [0.23, 0.01, 0.0012, 9.5e-05, 7.5e-06, 9.8e-06, 0.00011, 0.0015, 0.019, 0.29], "cations'_mean_Bader_charge_e": [2.18, 2.65, 2.65, 2.66, 2.66, 2.66, 2.66, 2.65, 2.64, 1.89]}, "r²SCAN+rVV10_interfaces": {"bottom": {"outermost_cations_to_the_electrode's_first_plane_A": 2.77, "that_plane's_buckling_A": 0.16, "outermost_non-metals'_heights_beyond_those_cations_A": {"O": [1.38, 1.41, 1.48, 1.5, 1.66, 1.67]}, "contacts_from_the_film_to_the_electrode": [{"pair": "O–Ti", "per_nm2": 22.9, "shortest_and_mean_A": [2.06, 2.16]}, {"pair": "Hf–Ti", "per_nm2": 28.0, "shortest_and_mean_A": [2.92, 3.45]}], "Bader_charge_of_the_electrode's_nearer_half_e_per_nm2": 6.35, "outermost_non-metals'_mean_Bader_charges_e": {"O": -1.4}, "search": "PET-MAD relaxed 192 structures, and DFT tried 4. In J/m² over the chosen one they had 0.00, 0.01, 0.04, 0.10 in r²SCAN+rVV10, roughly, and 0.00, 0.03, 0.03, 0.12 on PET-MAD."}, "top": {"outermost_cations_to_the_electrode's_first_plane_A": 2.59, "that_plane's_buckling_A": 0.25, "outermost_non-metals'_heights_beyond_those_cations_A": {"O": [0.43, 0.58, 0.6, 0.94, 1.1, 1.38]}, "contacts_from_the_film_to_the_electrode": [{"pair": "O–Ti", "per_nm2": 12.7, "shortest_and_mean_A": [1.98, 2.12]}, {"pair": "Hf–Ti", "per_nm2": 28.0, "shortest_and_mean_A": [2.84, 3.3]}], "Bader_charge_of_the_electrode's_nearer_half_e_per_nm2": 4.06, "outermost_non-metals'_mean_Bader_charges_e": {"O": -1.34}, "search": "PET-MAD relaxed 192 structures, and DFT tried 4. In J/m² over the chosen one they had 0.10, 0.14, 0.13, 0.00 in r²SCAN+rVV10, roughly, and -0.28, -0.27, -0.26, 0.00 on PET-MAD."}}, "r²SCAN+rVV10_structure": {"formula": "O120Hf60Ti40N30", "cell_A": [[5.221, 0.0, 0.0], [0.0, 15.035, 0.0], [0.639, -1.382, 35.053]], "only_these_atoms_are_printed": "those from 0.7 Å inside the outermost cations' planes to 3.7 Å outside", "atoms_x_y_z_A": "Ti 0.83 5.69 -2.87; Ti 3.46 7.19 -2.85; Ti 3.40 4.17 -2.83; Ti 0.85 14.76 -2.77; Ti 3.45 13.17 -2.76; Ti 0.67 2.66 -2.75; Ti 3.36 1.16 -2.74; Ti 0.75 8.68 -2.73; Ti 0.81 11.70 -2.71; Ti 3.43 10.20 -2.70; O 1.75 7.10 -1.67; O 4.36 5.66 -1.66; O 1.65 1.29 -1.50; O 4.10 2.76 -1.48; O 1.50 4.15 -1.41; O 4.12 8.61 -1.38; Hf 2.50 2.67 -0.06; Hf 5.17 10.10 -0.03; Hf 2.59 12.67 -0.02; Hf 5.20 0.12 -0.01; Hf 2.62 7.75 0.04; Hf 0.02 5.09 0.07; O 0.88 11.72 0.69; Hf 5.22 2.41 22.31; Hf 2.55 5.38 22.34; Hf 0.27 12.78 22.59; Hf 2.78 15.00 22.68; Hf 2.87 9.99 22.70; Hf 0.13 7.79 22.72; O 4.29 6.13 22.99; O 1.64 1.55 23.14; O 4.19 11.42 23.16; O 1.59 11.47 23.49; O 4.23 1.24 23.66; O 3.00 4.16 23.94; Ti 4.09 5.87 24.97; Ti 1.39 1.24 25.11; Ti 4.02 11.84 25.11; Ti 4.02 2.81 25.14; Ti 1.48 13.31 25.15; Ti 1.47 4.29 25.18; Ti 1.43 10.32 25.19; Ti 4.08 14.81 25.20; Ti 1.46 7.35 25.22; Ti 4.04 8.82 25.22; N 4.89 4.31 26.23; N 2.28 2.77 26.24"}}, "run_times": ["r²SCAN+rVV10 relaxation of the film's bulk crystal in VASP (12 atoms): 678 s on 32 vCPUs (AMD EPYC).", "r²SCAN+rVV10, PBEsol, LDA, RPBE, TASK band edges of the film's bulk crystal in VASP (12 atoms): 100 s on 32 vCPUs (AMD EPYC).", "HSE06 band edges of the film's bulk crystal in VASP (12 atoms): 1,671 s on 32 vCPUs (AMD EPYC).", "r²SCAN+rVV10 Berry phases and PBEsol optical permittivity of the film's bulk crystal in VASP (12 atoms): 1,045 s on 32 vCPUs (AMD EPYC).", "r²SCAN+rVV10 relaxation of an electrode's bulk crystal in VASP (8 atoms): 752 s on 16 vCPUs (AMD EPYC).", "search for an interface's structure with the learned potential PET-MAD, 2 runs (142 atoms): 451 to 807 s each on 32 vCPUs (AMD EPYC, Intel Xeon).", "first relaxation of a capacitor with the learned potential PET-MAD, 8 runs (178 to 250 atoms): 17 to 28 s each on 8 vCPUs (AMD EPYC).", "r²SCAN+rVV10 relaxation of a capacitor in VASP, with steps from PET-MAD, 9 runs (178 to 250 atoms): 2,510 to 17,907 s each on 32 vCPUs (AMD EPYC, Intel Xeon).", "r²SCAN+rVV10 single point of a capacitor in VASP, with Bader charges by critic2 (250 atoms): 3,800 s on 32 vCPUs (AMD EPYC).", "PBEsol, LDA, RPBE single points of a capacitor in VASP (250 atoms): 3,761 s on 32 vCPUs (Intel Xeon).", "PBEsol single point of a capacitor in VASP (250 atoms): 19,375 s on 32 vCPUs (AMD EPYC).", "r²SCAN+rVV10 single point of a capacitor with spin in VASP (250 atoms): 9,142 s on 32 vCPUs (AMD EPYC).", "TASK single point of a capacitor in VASP (250 atoms): 2,798 s on 32 vCPUs (Intel Xeon).", "r²SCAN+rVV10 band edges and Berry phase of a crystal that repeats the film's middle in VASP (12 atoms): 95 s on 32 vCPUs (AMD EPYC)."]}